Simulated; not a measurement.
{"formula": "Rb2CuCrS4", "space_group": "Fddd", "property": "magnetic ground state among collinear orders", "method": {"name": "r²SCAN+rVV10", "program": "dft", "known_error": "On metals of V to Ni other than oxides and halides in our tests, it told rightly whether a magnet has a net moment or is an antiferromagnet in 82 of 96, made strong magnets' net moments 14% too large on average, and gave moments to 13 of 22 that have no magnetic order. Its competing phases and elements may have used any of our builds. Put on one zero, their energies agreed within 0.13 meV per atom in nine of ten, but about one magnetic run in fifty ended in another state."}, "notes": ["The moments are spins alone, and a site's is that within a sphere whose radius is about 0.4 of its atom's shortest bond.", "The polarisation is averaged over about 0.1 eV.", "Without a U, r²SCAN+rVV10 can turn an insulating sulfide or selenide with moments into a metal, as r²SCAN did GaV₄S₈ in our tests, though most such metals had no gap in HSE06 either.", "r²SCAN+rVV10 can give a metal moments that are too large, or that the real one lacks, and can choose the wrong order."], "caution": "Some of these results are doubtful; see the notes after them.", "structure": {"origin_choice": 2, "cell": {"a": 5.429, "b": 13.077, "c": 23.046}, "sites": [["Rb", "16g", 0.125, 0.125, 0.4463], ["Cu", "8a", 0.125, 0.125, 0.125], ["Cr", "8b", 0.125, 0.125, 0.625], ["S", "32h", 0.1064, 0.2803, 0.928]], "relaxed_in": "r²SCAN+rVV10", "starting_structure": "a calculated one, made by putting other elements into a structure from the Materials Project or the Crystallography Open Database and relaxing it with the learned potential PET-OMat"}, "values": {"magnetic_order": "ferromagnetic", "kind_of_order_is_decided_in_this_method": false, "net_moment_μB_per_formula_unit": 1.0, "magnetisation_T": 0.057, "site_moments_μB": {"Cu": -0.09, "Cr": 1.21, "S": -0.05}, "spin_polarisation_at_fermi_level_percent": 100, "whole_band_gap_of_the_insulating_spin_eV": 1.79, "list_of_orders": [{"order": "parallel spins", "energy_meV_per_magnetic_atom": 0}, {"order": "spins opposed in none of the Cr–Cr pairs at 5.43 Å, half at 6.76 Å and none at 7.08 Å", "energy_meV_per_magnetic_atom": 3.5}, {"order": "spins opposed in none of the Cr–Cr pairs at 5.43 Å, all at 6.76 Å and none at 7.08 Å", "energy_meV_per_magnetic_atom": 7.6}, {"order": "spins opposed in none of the Cr–Cr pairs at 5.43 Å, half at 6.76 Å and all at 7.08 Å", "energy_meV_per_magnetic_atom": 12.3}, {"order": "spins opposed in all of the Cr–Cr pairs at 5.43 Å, 3/4 at 6.76 Å and half at 7.08 Å", "energy_meV_per_magnetic_atom": 27}]}, "ground_state": {"method": "r²SCAN+rVV10", "program": "dft", "energy_above_hull_meV_per_atom": 19}, "notes_on_the_results": {"notes": ["By their coarse meshes of k-points, the list's energies can be several meV off.", "The magnetic order is undecided, since the lowest states are too close to rank with confidence. One of them has opposed spins and no net moment, and the values are for another.", "This is the lowest state found from 12 collinear starts. The list's distances and energies, per Cr, are from rougher runs with fewer k-points, on the structure relaxed from parallel spins. With the full k-points, and relaxed only where that promised a gain, the best other state lies 3.5 meV per Cr higher. The list leaves out further states, from +28 up.", "It is a half-metal, with its gap in the minority spin."]}}